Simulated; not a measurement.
{"subject": "A step of wet etching: the Si–N bond of Si(NHSiH₃)F₂–NHSiH₃, attacked in water by H₃PO₄, with 3 further water molecules", "context": "The cluster is a free molecule that stands for one site of silicon nitride, with no lattice to hold it. The etchant is met in hot phosphoric acid. Clusters and etchants are crossed systematically, so this needn't be a workable etch, and one step's rate isn't a film's etch rate.", "cluster_smiles": "F[Si:1](F)(N[SiH3])[NH:2][SiH3]", "etchant_smiles": "[OH:3]P(O)(O)=O", "numbered_atoms": "1 is the centre, 2 leaves it, and 3 or an atom like it attacks. Protons on N, O, S and halogens are free to move, so the names are of the starting forms.", "total_charge": 0, "method": {"search": "A learned potential (OrbMol-v2), with a correction for the solvent that we fitted to DFT, searched at random for the complexes, intermediates and saddles, with protons passing directly or by way of the other molecules. It kept only paths on which the named etchant breaks the named bond, though a water may bind the centre too, and which leave the cluster's other bonds whole. So an attack by another of the molecules, on another bond or on a capping group may be faster. Most of that search ran on a quicker network that we taught to copy the potential, which then refined the lowest. All structures are closed shells, so no path by way of radicals, or of the solid's own electrons and holes, was searched.", "structures_and_vibrations": "B3LYP-D4 in PySCF, in a C-PCM continuum of water with SMD's radii (but at least 2 Å for metals), then converged the lowest candidates, followed each saddle downhill to both its ends by relaxations in short steps, and gave the vibrations, by differences of its forces. Its basis is def2-SVP on H to F, and def2-TZVP on heavier atoms without the main groups' f functions, with diffuse functions on N, chalcogens and halogens. Every structure, vibration and energy here is from DFT or beyond. ", "energies": "Final energies are single points by PySCF, in the def2-TZVPD basis with density fitting, in SMD's continuum of water at 25 °C, with SMD18's radii for Br and I and at least 2 Å for each metal. Elements past Kr have def2's scalar-relativistic core potentials, and there is no other relativity, no spin–orbit coupling and no counterpoise correction. The second continuum is C-PCM, with 1.2 times the van der Waals radii (1.32 Å for H, and at least 2.4 Å for metals) and no surface tensions. The values in a vacuum are on the same structures. There most ions with two or more negative charges don't bind their last electrons, which only the basis holds in. CCSD(T) is a composite estimate of its basis limit in a vacuum, with ωB97M-V's solvation energy added: Hartree–Fock in quadruple zeta, MP2's correlation extrapolated from triple and quadruple zeta (both by PySCF), and Psi4's DLPNO-CCSD(T) less its local MP2 in triple zeta, with its normal cut-offs, but for a tight one on pairs and looser ones on triples. The bases are jun-cc-pV(n+d)Z for H, B to F and Al to Cl, cc-pwCVnZ for the d block, and aug-cc-pwCVnZ less its highest diffuse shell for the heavier p block, with core potentials from Cu on. The d block's outer cores and the heavier p block's d shells are correlated, and other cores are frozen. On 14 small reactions of ours, the local approximation was 0.014 eV (0.6% of their mean size) from canonical CCSD(T) on average, and at most 0.04 eV (3%), and bound every complex a little too weakly.", "charges_and_bond_orders": "Charges, Wiberg's bond orders (both in intrinsic atomic orbitals) and frontier levels are ωB97M-V's in SMD. Atoms are numbered by their lines in that point's own structure, and angles are in degrees.", "free_energies": "A free energy adds to each method's energy the zero-point and thermal terms of a rigid rotor and harmonic oscillator, with Grimme's free-rotor entropy for soft modes, at 1 mol/L. Each state is the lowest arrangement that was found for it, with no symmetry number or entropy of conformers, so values are for one bond. Changes of conformer and of hydrogen bonds, the moves of protons away from an intermediate's centre or within the reactants' and products' complexes, and a metal's uptake of water are all taken to be fast.", "barriers_and_rates": "The barrier is the largest rise in free energy along the path, from the separate reactants, their complex, or any intermediate that is reached before that rise's top. B3LYP-D4, with estimated thermal terms, judges which minima off the path are so reached. But where such a minimum seemed deep enough to raise the barrier, and its way in lay within about 30 kJ/mol of that top, ωB97M-V at 25 °C settles it for all methods. Every method's barrier is along the path that is lowest by ωB97M-V, which needn't be its own lowest. Rates are Eyring's, with no tunnelling or recrossing. The continuum is that of pure water at 25 °C at every temperature, which is a rough stand-in for a hot or concentrated bath, and its own entropy is counted in the energy. Bringing molecules together costs a gas's entropy here, so a barrier from the separate reactants probably grows too fast with temperature, by roughly 15 kJ/mol in 100 K, and these rates give no reliable activation energy."}, "known_errors": "These calculations missed their check against measurements, in every method. On 31 measured rates of molecules in water, ωB97M-V's barriers are 13 kJ/mol (17%) off on average, which is over a hundredfold in rate. It orders 49 of 53 clearly different pairs of molecules' rates rightly, but its differences are about as far off as the measured ones are large. Against 19 etch rates of Si, Ge and their compounds, each taken as one site's barrier, it's 27 kJ/mol (30%) off, and orders only 16 of 21 clear pairs rightly, so it doesn't predict selectivities. Its 22 activation energies are 30 kJ/mol (51%) too low on average. No molecule tested an oxidation, fluoride's attack on Si, or any bond of Si or Ge but Si–O, and nothing tested HfO₂, ZrO₂, a low-k film or any III–V compound but AlN. For Si–N bonds, ωB97M-V's barriers are 38 kJ/mol (40%) too low on average against six etch rates of silicon nitride, and they wrongly make it faster than silica in dilute HF. In our own tests, three new searches in place of the one, with an earlier and less thorough way of following them up, moved 102 barriers by 4 kJ/mol (6%) on average, 13 of them by over 10, and by at most 26. Converging and vibrating the structures again in a triple-zeta basis on every atom moved 21 smaller cases' barriers by 1.2 kJ/mol (1.4%) on average, and by at most 4. The forces leave out the grid's response. Adding it, on a finer grid, moved 34 structures' free energies by 0.3 kJ/mol on average (0.4% of a typical barrier), and by at most 3.", "separate_reactants": {"about": "The zero of every level is the cluster alone at 1 mol/L, and the etchant together with its waters at 1 mol/L, each in the continuum.", "cluster": {"centre": "Si2", "centre's_charge": 1.96, "centre's_neighbours": [{"atoms": "Si2–N6", "group": "NH(Si), which leaves", "length_ang": 1.686, "bond_order": 0.83, "charge": -1.21, "hydrogen_bonds_accepted": 0}, {"atoms": "Si2–F1", "group": "F", "length_ang": 1.614, "bond_order": 0.62, "charge": -0.58, "hydrogen_bonds_accepted": 0, "angle_from_the_leaving_atom": 106}, {"atoms": "Si2–F3", "group": "F", "length_ang": 1.614, "bond_order": 0.62, "charge": -0.58, "hydrogen_bonds_accepted": 0, "angle_from_the_leaving_atom": 114}, {"atoms": "Si2–N4", "group": "NH(Si)", "length_ang": 1.686, "bond_order": 0.83, "charge": -1.21, "hydrogen_bonds_accepted": 0, "angle_from_the_leaving_atom": 114}], "highest_filled_eV": -10.273, "lowest_empty_eV": 0.793}, "etchant_with_its_waters": {"molecules": "H₃PO₄ + 3 H₂O", "highest_filled_eV": -11.023, "imaginary_modes_counted_as_real_per_cm": ["14i"]}}, "mechanism": "associative: the centre takes a new group, and the bond breaks afterwards", "lowest_path_found": [{"point": "the reactants' complex", "molecules": "Si₃H₈N₂F₂ + H₃PO₄ + 3 H₂O", "free_energy_at_25_C_kJ_per_mol": {"ωB97M-V": 29.0, "PBE0-D3(BJ)": 26.7, "r²SCAN-D4": 24.6, "LC-ωPBE-D3(BJ)": 30.7, "ωB97M-V in C-PCM": 32.8}, "energy_without_thermal_terms_by_ωB97M-V_kJ_per_mol": -33.4, "centre": "Si2", "centre's_charge": 1.94, "centre's_neighbours": [{"atoms": "Si2–N6", "group": "NH(Si), which leaves", "length_ang": 1.685, "bond_order": 0.84, "charge": -1.2, "hydrogen_bonds_accepted": 0}, {"atoms": "Si2–F1", "group": "F", "length_ang": 1.614, "bond_order": 0.62, "charge": -0.58, "hydrogen_bonds_accepted": 0, "angle_from_the_leaving_atom": 114}, {"atoms": "Si2–F3", "group": "F", "length_ang": 1.626, "bond_order": 0.6, "charge": -0.57, "hydrogen_bonds_accepted": 1, "angle_from_the_leaving_atom": 107}, {"atoms": "Si2–N4", "group": "NH(Si)", "length_ang": 1.678, "bond_order": 0.85, "charge": -1.21, "hydrogen_bonds_accepted": 0, "angle_from_the_leaving_atom": 114}]}, {"point": "saddle 1", "what": "Between the two ends of its descents, Si2–O12 forms.", "unstable_mode_per_cm": "93i", "that_mode_mostly_changes": ["Si2–O12"], "free_energy_at_25_C_kJ_per_mol": {"ωB97M-V": 33.3, "PBE0-D3(BJ)": 34.3, "r²SCAN-D4": 28.7, "LC-ωPBE-D3(BJ)": 35.5, "ωB97M-V in C-PCM": 33.9}, "energy_without_thermal_terms_by_ωB97M-V_kJ_per_mol": -33.5, "centre": "Si2", "centre's_charge": 1.91, "centre's_neighbours": [{"atoms": "Si2–N6", "group": "NH(Si), which leaves", "length_ang": 1.695, "bond_order": 0.83, "charge": -1.19, "hydrogen_bonds_accepted": 0}, {"atoms": "Si2–F1", "group": "F", "length_ang": 1.642, "bond_order": 0.57, "charge": -0.6, "hydrogen_bonds_accepted": 0, "angle_from_the_leaving_atom": 101}, {"atoms": "Si2–F3", "group": "F", "length_ang": 1.629, "bond_order": 0.6, "charge": -0.57, "hydrogen_bonds_accepted": 1, "angle_from_the_leaving_atom": 115}, {"atoms": "Si2–N4", "group": "NH(Si)", "length_ang": 1.714, "bond_order": 0.77, "charge": -1.18, "hydrogen_bonds_accepted": 1, "angle_from_the_leaving_atom": 125}, {"atoms": "Si2–O12", "group": "O(P)", "length_ang": 2.364, "bond_order": 0.17, "charge": -0.98, "hydrogen_bonds_accepted": 1, "angle_from_the_leaving_atom": 81}]}, {"point": "intermediate 1", "what": "an adduct", "molecules": "Si₃H₁₁PN₂O₄F₂ + 3 H₂O", "free_energy_at_25_C_kJ_per_mol": {"ωB97M-V": 27.8, "PBE0-D3(BJ)": 27.6, "r²SCAN-D4": 21.0, "LC-ωPBE-D3(BJ)": 27.2, "ωB97M-V in C-PCM": 30.4}, "energy_without_thermal_terms_by_ωB97M-V_kJ_per_mol": -39.8, "centre": "Si2", "centre's_charge": 1.86, "centre's_neighbours": [{"atoms": "Si2–N6", "group": "NH(Si), which leaves", "length_ang": 1.712, "bond_order": 0.8, "charge": -1.19, "hydrogen_bonds_accepted": 0}, {"atoms": "Si2–F1", "group": "F", "length_ang": 1.69, "bond_order": 0.51, "charge": -0.63, "hydrogen_bonds_accepted": 0, "angle_from_the_leaving_atom": 95}, {"atoms": "Si2–F3", "group": "F", "length_ang": 1.655, "bond_order": 0.56, "charge": -0.59, "hydrogen_bonds_accepted": 1, "angle_from_the_leaving_atom": 117}, {"atoms": "Si2–N4", "group": "NH(Si)", "length_ang": 1.734, "bond_order": 0.75, "charge": -1.17, "hydrogen_bonds_accepted": 1, "angle_from_the_leaving_atom": 127}, {"atoms": "Si2–O12", "group": "O(P)", "length_ang": 1.942, "bond_order": 0.37, "charge": -0.96, "hydrogen_bonds_accepted": 1, "angle_from_the_leaving_atom": 87}]}, {"point": "saddle 2", "what": "Between the two ends of its descents, H30 moves from O14 to O15 and H32 moves from O15 to N6.", "unstable_mode_per_cm": "568i", "that_mode_mostly_changes": ["N6–H32", "O15–H32"], "free_energy_at_25_C_kJ_per_mol": {"ωB97M-V": 35.4, "PBE0-D3(BJ)": 27.3, "r²SCAN-D4": 24.2, "LC-ωPBE-D3(BJ)": 27.3, "ωB97M-V in C-PCM": 45.2}, "energy_without_thermal_terms_by_ωB97M-V_kJ_per_mol": -30.0, "centre": "Si2", "centre's_charge": 1.89, "centre's_neighbours": [{"atoms": "Si2–N6", "group": "NH(Si), which leaves", "length_ang": 1.788, "bond_order": 0.64, "charge": -1.1, "hydrogen_bonds_accepted": 1}, {"atoms": "Si2–F1", "group": "F", "length_ang": 1.643, "bond_order": 0.59, "charge": -0.59, "hydrogen_bonds_accepted": 0, "angle_from_the_leaving_atom": 115}, {"atoms": "Si2–F3", "group": "F", "length_ang": 1.702, "bond_order": 0.51, "charge": -0.65, "hydrogen_bonds_accepted": 0, "angle_from_the_leaving_atom": 91}, {"atoms": "Si2–N4", "group": "NH(Si)", "length_ang": 1.717, "bond_order": 0.79, "charge": -1.18, "hydrogen_bonds_accepted": 0, "angle_from_the_leaving_atom": 123}, {"atoms": "Si2–O12", "group": "O(P)", "length_ang": 1.835, "bond_order": 0.44, "charge": -0.98, "hydrogen_bonds_accepted": 0, "angle_from_the_leaving_atom": 88}], "other_changing_bonds": [{"atoms": "N6–H32", "length_ang": 1.405, "bond_order": 0.33}, {"atoms": "O14–H30", "length_ang": 1.487, "bond_order": 0.21}, {"atoms": "O15–H30", "length_ang": 1.042, "bond_order": 0.62}, {"atoms": "O15–H32", "length_ang": 1.139, "bond_order": 0.5}]}, {"point": "intermediate 2", "what": "an adduct", "molecules": "Si₃H₁₁PN₂O₄F₂ + 3 H₂O", "free_energy_at_25_C_kJ_per_mol": {"ωB97M-V": -2.7, "PBE0-D3(BJ)": -2.5, "r²SCAN-D4": -8.5, "LC-ωPBE-D3(BJ)": -4.3, "ωB97M-V in C-PCM": -2.0}, "energy_without_thermal_terms_by_ωB97M-V_kJ_per_mol": -80.6, "note": "It's the same molecule as intermediate 3, but for its conformer and any protons away from the centre, with a like group named as the one that leaves. So no saddle need be crossed between them.", "centre": "Si2", "centre's_charge": 1.9, "centre's_neighbours": [{"atoms": "Si2–N6", "group": "NH₂(Si), which leaves", "length_ang": 1.971, "bond_order": 0.45, "charge": -0.94, "hydrogen_bonds_accepted": 0}, {"atoms": "Si2–F1", "group": "F", "length_ang": 1.71, "bond_order": 0.49, "charge": -0.59, "hydrogen_bonds_accepted": 1, "angle_from_the_leaving_atom": 176}, {"atoms": "Si2–F3", "group": "F", "length_ang": 1.637, "bond_order": 0.59, "charge": -0.58, "hydrogen_bonds_accepted": 0, "angle_from_the_leaving_atom": 87}, {"atoms": "Si2–N4", "group": "NH(Si)", "length_ang": 1.705, "bond_order": 0.82, "charge": -1.18, "hydrogen_bonds_accepted": 0, "angle_from_the_leaving_atom": 92}, {"atoms": "Si2–O12", "group": "O(P)", "length_ang": 1.675, "bond_order": 0.62, "charge": -0.98, "hydrogen_bonds_accepted": 0, "angle_from_the_leaving_atom": 88}]}, {"point": "saddle 3", "what": "Between the two ends of its descents, Si2–N6 breaks.", "unstable_mode_per_cm": "63i", "that_mode_mostly_changes": ["Si2–N6"], "free_energy_at_25_C_kJ_per_mol": {"ωB97M-V": 12.2, "PBE0-D3(BJ)": 13.3, "r²SCAN-D4": 6.1, "LC-ωPBE-D3(BJ)": 15.2, "ωB97M-V in C-PCM": 11.4}, "energy_without_thermal_terms_by_ωB97M-V_kJ_per_mol": -50.5, "centre": "Si2", "centre's_charge": 1.99, "centre's_neighbours": [{"atoms": "Si2–N6", "group": "NH₂(Si), which leaves", "length_ang": 2.807, "bond_order": 0.1, "charge": -1.01, "hydrogen_bonds_accepted": 0}, {"atoms": "Si2–F1", "group": "F", "length_ang": 1.618, "bond_order": 0.61, "charge": -0.59, "hydrogen_bonds_accepted": 0, "angle_from_the_leaving_atom": 177}, {"atoms": "Si2–F3", "group": "F", "length_ang": 1.598, "bond_order": 0.64, "charge": -0.56, "hydrogen_bonds_accepted": 0, "angle_from_the_leaving_atom": 76}, {"atoms": "Si2–N4", "group": "NH(Si)", "length_ang": 1.677, "bond_order": 0.85, "charge": -1.2, "hydrogen_bonds_accepted": 0, "angle_from_the_leaving_atom": 80}, {"atoms": "Si2–O12", "group": "O(P)", "length_ang": 1.636, "bond_order": 0.69, "charge": -0.97, "hydrogen_bonds_accepted": 0, "angle_from_the_leaving_atom": 77}]}, {"point": "the products' complex", "molecules": "Si₂H₇PNO₅F₂⁻ + SiH₆N⁺ + 2 H₂O", "free_energy_at_25_C_kJ_per_mol": {"ωB97M-V": -36.7, "PBE0-D3(BJ)": -31.2, "r²SCAN-D4": -42.9, "LC-ωPBE-D3(BJ)": -35.5, "ωB97M-V in C-PCM": -36.6}, "energy_without_thermal_terms_by_ωB97M-V_kJ_per_mol": -119.3, "centre": "Si2", "centre's_charge": 1.95, "centre's_neighbours": [{"atoms": "Si2–N6", "group": "NH₃(Si), which leaves", "length_ang": 4.278, "bond_order": 0, "charge": -0.8, "hydrogen_bonds_accepted": 0}, {"atoms": "Si2–F1", "group": "F", "length_ang": 1.632, "bond_order": 0.6, "charge": -0.59, "hydrogen_bonds_accepted": 0}, {"atoms": "Si2–F3", "group": "F", "length_ang": 1.689, "bond_order": 0.53, "charge": -0.61, "hydrogen_bonds_accepted": 0}, {"atoms": "Si2–N4", "group": "NH₂(Si)", "length_ang": 1.957, "bond_order": 0.44, "charge": -0.95, "hydrogen_bonds_accepted": 0}, {"atoms": "Si2–O10", "group": "O(P)", "length_ang": 1.676, "bond_order": 0.62, "charge": -0.99, "hydrogen_bonds_accepted": 0}, {"atoms": "Si2–O15", "group": "OH", "length_ang": 1.646, "bond_order": 0.75, "charge": -0.93, "hydrogen_bonds_accepted": 0}]}], "barrier": {"at_25_C_kJ_per_mol": {"ωB97M-V": 35.4, "PBE0-D3(BJ)": 34.3, "r²SCAN-D4": 28.7, "LC-ωPBE-D3(BJ)": 35.5, "ωB97M-V in C-PCM": 45.2}, "range_over_the_methods_kJ_per_mol": 16.5, "that_range_as_percent_of_ωB97M-V's_barrier": 47, "by_ωB97M-V_it_runs": "from the separate reactants to saddle 2", "its_parts_by_ωB97M-V_kJ_per_mol": {"energy_in_a_vacuum": -77.8, "the_continuum": 47.8, "zero_point_energy": 3.5, "thermal_enthalpy": -4.2, "minus_T_times_entropy": 66.2}, "the_same_rise_by_the_structures'_B3LYP-D4_kJ_per_mol": 34.2}, "rates": [{"celsius": 25, "barrier_by_ωB97M-V_kJ_per_mol": 35.4, "log10_of_the_rate_per_second_with_1_mol_per_L_of_etchant": {"ωB97M-V": 6.6, "PBE0-D3(BJ)": 6.8, "r²SCAN-D4": 7.8, "LC-ωPBE-D3(BJ)": 6.6, "ωB97M-V in C-PCM": 4.9}, "log10_of_the_dilute_rate_constant_from_the_separate_reactants_by_ωB97M-V_L_per_mol_s": 6.6}, {"celsius": 80, "barrier_by_ωB97M-V_kJ_per_mol": 47.6, "log10_of_the_rate_per_second_with_1_mol_per_L_of_etchant": {"ωB97M-V": 5.8, "PBE0-D3(BJ)": 6.1, "r²SCAN-D4": 6.9, "LC-ωPBE-D3(BJ)": 5.9, "ωB97M-V in C-PCM": 4.4}}, {"celsius": 160, "barrier_by_ωB97M-V_kJ_per_mol": 65.2, "log10_of_the_rate_per_second_with_1_mol_per_L_of_etchant": {"ωB97M-V": 5.1, "PBE0-D3(BJ)": 5.4, "r²SCAN-D4": 6.1, "LC-ωPBE-D3(BJ)": 5.3, "ωB97M-V in C-PCM": 3.9}}], "another_path": {"mechanism": "associative: the centre takes a new group, and the bond breaks afterwards", "points": ["the reactants' complex", "saddle 1", "intermediate 1", {"point": "saddle 4", "what": "Between the two ends of its descents, H25 moves from O13 to N4.", "unstable_mode_per_cm": "428i", "that_mode_mostly_changes": ["N4–H25", "O13–H25"], "free_energy_at_25_C_kJ_per_mol": {"ωB97M-V": 39.5, "PBE0-D3(BJ)": 35.8, "r²SCAN-D4": 29.1, "LC-ωPBE-D3(BJ)": 35.9, "ωB97M-V in C-PCM": 49.5}, "energy_without_thermal_terms_by_ωB97M-V_kJ_per_mol": -30.8, "centre": "Si2", "centre's_charge": 1.88, "centre's_neighbours": [{"atoms": "Si2–N6", "group": "NH(Si), which leaves", "length_ang": 1.72, "bond_order": 0.79, "charge": -1.18, "hydrogen_bonds_accepted": 0}, {"atoms": "Si2–F1", "group": "F", "length_ang": 1.733, "bond_order": 0.44, "charge": -0.63, "hydrogen_bonds_accepted": 0, "angle_from_the_leaving_atom": 90}, {"atoms": "Si2–F3", "group": "F", "length_ang": 1.706, "bond_order": 0.5, "charge": -0.65, "hydrogen_bonds_accepted": 0, "angle_from_the_leaving_atom": 92}, {"atoms": "Si2–N4", "group": "NH(Si)", "length_ang": 1.792, "bond_order": 0.64, "charge": -1.1, "hydrogen_bonds_accepted": 1, "angle_from_the_leaving_atom": 127}, {"atoms": "Si2–O12", "group": "O(P)", "length_ang": 1.7, "bond_order": 0.6, "charge": -0.97, "hydrogen_bonds_accepted": 0, "angle_from_the_leaving_atom": 121}], "other_changing_bonds": [{"atoms": "N4–H25", "length_ang": 1.421, "bond_order": 0.32}, {"atoms": "O13–H25", "length_ang": 1.13, "bond_order": 0.51}]}, {"point": "intermediate 3", "what": "an adduct", "molecules": "Si₃H₁₁PN₂O₄F₂ + 3 H₂O", "free_energy_at_25_C_kJ_per_mol": {"PBE0-D3(BJ)": -1.1, "r²SCAN-D4": -2.9, "LC-ωPBE-D3(BJ)": -5.0, "ωB97M-V in C-PCM": 5.6}, "energy_without_thermal_terms_by_ωB97M-V_kJ_per_mol": -73.0, "note": "It's the same molecule as intermediate 2, but for its conformer and any protons away from the centre, with a like group named as the one that leaves. So no saddle need be crossed between them.", "centre": "Si2", "centre's_charge": 1.9, "centre's_neighbours": [{"atoms": "Si2–N6", "group": "NH(Si), which leaves", "length_ang": 1.706, "bond_order": 0.81, "charge": -1.18, "hydrogen_bonds_accepted": 0}, {"atoms": "Si2–F1", "group": "F", "length_ang": 1.634, "bond_order": 0.61, "charge": -0.58, "hydrogen_bonds_accepted": 0, "angle_from_the_leaving_atom": 128}, {"atoms": "Si2–F3", "group": "F", "length_ang": 1.692, "bond_order": 0.52, "charge": -0.64, "hydrogen_bonds_accepted": 0, "angle_from_the_leaving_atom": 93}, {"atoms": "Si2–N4", "group": "NH₂(Si)", "length_ang": 1.868, "bond_order": 0.52, "charge": -0.95, "hydrogen_bonds_accepted": 0, "angle_from_the_leaving_atom": 120}, {"atoms": "Si2–O11", "group": "O(P)", "length_ang": 1.777, "bond_order": 0.5, "charge": -0.98, "hydrogen_bonds_accepted": 0, "angle_from_the_leaving_atom": 89}], "imaginary_modes_counted_as_real_per_cm": ["61i"]}, "intermediate 2", "saddle 3", "the products' complex"], "barrier_at_25_C_kJ_per_mol": {"ωB97M-V": 39.5, "PBE0-D3(BJ)": 35.8, "r²SCAN-D4": 29.1, "LC-ωPBE-D3(BJ)": 35.9, "ωB97M-V in C-PCM": 49.5}}, "ways_into_side_wells": [{"from": "intermediate 3", "to": "an adduct", "point": "saddle 5", "what": "Between the two ends of its descents, Si2–O15 forms.", "unstable_mode_per_cm": "76i", "that_mode_mostly_changes": ["Si2–O15"], "free_energy_at_25_C_kJ_per_mol": {"ωB97M-V": 26.7, "PBE0-D3(BJ)": 34.0, "r²SCAN-D4": 28.4, "LC-ωPBE-D3(BJ)": 27.4, "ωB97M-V in C-PCM": 31.5}, "energy_without_thermal_terms_by_ωB97M-V_kJ_per_mol": -52.5, "centre": "Si2", "centre's_charge": 1.89, "centre's_neighbours": [{"atoms": "Si2–N6", "group": "NH(Si), which leaves", "length_ang": 1.719, "bond_order": 0.75, "charge": -1.2, "hydrogen_bonds_accepted": 0}, {"atoms": "Si2–F1", "group": "F", "length_ang": 1.677, "bond_order": 0.54, "charge": -0.62, "hydrogen_bonds_accepted": 0, "angle_from_the_leaving_atom": 98}, {"atoms": "Si2–F3", "group": "F", "length_ang": 1.658, "bond_order": 0.58, "charge": -0.6, "hydrogen_bonds_accepted": 0, "angle_from_the_leaving_atom": 109}, {"atoms": "Si2–N4", "group": "NH₂(Si)", "length_ang": 1.919, "bond_order": 0.47, "charge": -0.94, "hydrogen_bonds_accepted": 0, "angle_from_the_leaving_atom": 103}, {"atoms": "Si2–O8", "group": "O(P)", "length_ang": 1.743, "bond_order": 0.54, "charge": -0.97, "hydrogen_bonds_accepted": 0, "angle_from_the_leaving_atom": 101}, {"atoms": "Si2–O15", "group": "OH₂", "length_ang": 2.713, "bond_order": 0.1, "charge": -0.78, "hydrogen_bonds_accepted": 0, "angle_from_the_leaving_atom": 174}]}, {"from": "an adduct", "to": "an adduct", "point": "saddle 6", "what": "Between the two ends of its descents, H28 moves from O8 to N6.", "unstable_mode_per_cm": "450i", "that_mode_mostly_changes": ["N6–H28", "O8–H28"], "free_energy_at_25_C_kJ_per_mol": {"ωB97M-V": 7.1, "PBE0-D3(BJ)": 8.9, "r²SCAN-D4": -4.0, "LC-ωPBE-D3(BJ)": 1.0, "ωB97M-V in C-PCM": 7.2}, "energy_without_thermal_terms_by_ωB97M-V_kJ_per_mol": -70.1, "centre": "Si2", "centre's_charge": 1.84, "centre's_neighbours": [{"atoms": "Si2–N6", "group": "NH(Si), which leaves", "length_ang": 1.84, "bond_order": 0.59, "charge": -1.1, "hydrogen_bonds_accepted": 1}, {"atoms": "Si2–F1", "group": "F", "length_ang": 1.681, "bond_order": 0.51, "charge": -0.62, "hydrogen_bonds_accepted": 0, "angle_from_the_leaving_atom": 95}, {"atoms": "Si2–F3", "group": "F", "length_ang": 1.685, "bond_order": 0.51, "charge": -0.64, "hydrogen_bonds_accepted": 0, "angle_from_the_leaving_atom": 92}, {"atoms": "Si2–N4", "group": "NH₂(Si)", "length_ang": 1.967, "bond_order": 0.44, "charge": -0.92, "hydrogen_bonds_accepted": 0, "angle_from_the_leaving_atom": 93}, {"atoms": "Si2–O10", "group": "O(P)", "length_ang": 1.774, "bond_order": 0.53, "charge": -0.98, "hydrogen_bonds_accepted": 0, "angle_from_the_leaving_atom": 92}, {"atoms": "Si2–O15", "group": "OH₂", "length_ang": 1.861, "bond_order": 0.43, "charge": -0.69, "hydrogen_bonds_accepted": 0, "angle_from_the_leaving_atom": 177}], "other_changing_bonds": [{"atoms": "N6–H28", "length_ang": 1.45, "bond_order": 0.29}, {"atoms": "O8–H28", "length_ang": 1.115, "bond_order": 0.53}], "other_imaginary_modes_counted_as_real_per_cm": ["37i"]}, {"from": "intermediate 2", "to": "an adduct", "point": "saddle 7", "what": "Between the two ends of its descents, H16 moves from O14 to N4 and H29 moves from O10 to O14.", "unstable_mode_per_cm": "995i", "that_mode_mostly_changes": ["N4–H16", "O14–H16"], "free_energy_at_25_C_kJ_per_mol": {"ωB97M-V": 52.3, "PBE0-D3(BJ)": 44.1, "r²SCAN-D4": 39.2, "LC-ωPBE-D3(BJ)": 43.2, "ωB97M-V in C-PCM": 67.6}, "energy_without_thermal_terms_by_ωB97M-V_kJ_per_mol": -17.1, "centre": "Si2", "centre's_charge": 1.93, "centre's_neighbours": [{"atoms": "Si2–N6", "group": "NH₂(Si), which leaves", "length_ang": 1.977, "bond_order": 0.45, "charge": -0.94, "hydrogen_bonds_accepted": 0}, {"atoms": "Si2–F1", "group": "F", "length_ang": 1.67, "bond_order": 0.55, "charge": -0.62, "hydrogen_bonds_accepted": 0, "angle_from_the_leaving_atom": 174}, {"atoms": "Si2–F3", "group": "F", "length_ang": 1.633, "bond_order": 0.61, "charge": -0.58, "hydrogen_bonds_accepted": 0, "angle_from_the_leaving_atom": 84}, {"atoms": "Si2–N4", "group": "NH₂(Si)", "length_ang": 1.792, "bond_order": 0.63, "charge": -1.07, "hydrogen_bonds_accepted": 0, "angle_from_the_leaving_atom": 91}, {"atoms": "Si2–O12", "group": "O(P)", "length_ang": 1.649, "bond_order": 0.68, "charge": -0.98, "hydrogen_bonds_accepted": 0, "angle_from_the_leaving_atom": 87}], "other_changing_bonds": [{"atoms": "N4–H16", "length_ang": 1.283, "bond_order": 0.44}, {"atoms": "O10–H29", "length_ang": 1.565, "bond_order": 0.17}, {"atoms": "O14–H16", "length_ang": 1.24, "bond_order": 0.4}]}, {"from": "an adduct", "to": "an adduct", "point": "saddle 8", "what": "Between the two ends of its descents, Si2–O15 forms.", "unstable_mode_per_cm": "77i", "that_mode_mostly_changes": ["Si2–O15"], "free_energy_at_25_C_kJ_per_mol": {"ωB97M-V": 29.8, "PBE0-D3(BJ)": 33.2, "r²SCAN-D4": 26.4, "LC-ωPBE-D3(BJ)": 26.2, "ωB97M-V in C-PCM": 36.4}, "energy_without_thermal_terms_by_ωB97M-V_kJ_per_mol": -52.2, "centre": "Si2", "centre's_charge": 1.93, "centre's_neighbours": [{"atoms": "Si2–N6", "group": "NH₂(Si), which leaves", "length_ang": 1.905, "bond_order": 0.52, "charge": -0.94, "hydrogen_bonds_accepted": 0}, {"atoms": "Si2–F1", "group": "F", "length_ang": 1.633, "bond_order": 0.6, "charge": -0.59, "hydrogen_bonds_accepted": 0, "angle_from_the_leaving_atom": 88}, {"atoms": "Si2–F3", "group": "F", "length_ang": 1.622, "bond_order": 0.59, "charge": -0.58, "hydrogen_bonds_accepted": 0, "angle_from_the_leaving_atom": 95}, {"atoms": "Si2–N4", "group": "NH₂(Si)", "length_ang": 1.909, "bond_order": 0.5, "charge": -0.92, "hydrogen_bonds_accepted": 0, "angle_from_the_leaving_atom": 171}, {"atoms": "Si2–O8", "group": "O(P)", "length_ang": 1.66, "bond_order": 0.66, "charge": -0.98, "hydrogen_bonds_accepted": 0, "angle_from_the_leaving_atom": 91}, {"atoms": "Si2–O15", "group": "OH₂", "length_ang": 2.892, "bond_order": 0.07, "charge": -0.75, "hydrogen_bonds_accepted": 1, "angle_from_the_leaving_atom": 93}]}, {"from": "intermediate 3", "to": "an adduct", "point": "saddle 9", "what": "Between the two ends of its descents, H20 moves from O14 to N6 and H29 moves from O8 to O14.", "unstable_mode_per_cm": "928i", "that_mode_mostly_changes": ["O14–H20", "N6–H20"], "free_energy_at_25_C_kJ_per_mol": {"ωB97M-V": 53.2, "PBE0-D3(BJ)": 44.5, "r²SCAN-D4": 39.1, "LC-ωPBE-D3(BJ)": 44.3, "ωB97M-V in C-PCM": 67.9}, "energy_without_thermal_terms_by_ωB97M-V_kJ_per_mol": -20.3, "centre": "Si2", "centre's_charge": 1.93, "centre's_neighbours": [{"atoms": "Si2–N6", "group": "NH₂(Si), which leaves", "length_ang": 1.799, "bond_order": 0.63, "charge": -1.06, "hydrogen_bonds_accepted": 0}, {"atoms": "Si2–F1", "group": "F", "length_ang": 1.627, "bond_order": 0.62, "charge": -0.58, "hydrogen_bonds_accepted": 0, "angle_from_the_leaving_atom": 118}, {"atoms": "Si2–F3", "group": "F", "length_ang": 1.67, "bond_order": 0.55, "charge": -0.62, "hydrogen_bonds_accepted": 0, "angle_from_the_leaving_atom": 92}, {"atoms": "Si2–N4", "group": "NH₂(Si)", "length_ang": 1.972, "bond_order": 0.44, "charge": -0.94, "hydrogen_bonds_accepted": 0, "angle_from_the_leaving_atom": 92}, {"atoms": "Si2–O12", "group": "O(P)", "length_ang": 1.651, "bond_order": 0.68, "charge": -0.98, "hydrogen_bonds_accepted": 0, "angle_from_the_leaving_atom": 120}], "other_changing_bonds": [{"atoms": "N6–H20", "length_ang": 1.263, "bond_order": 0.46}, {"atoms": "O8–H29", "length_ang": 1.622, "bond_order": 0.15}, {"atoms": "O14–H20", "length_ang": 1.262, "bond_order": 0.38}], "other_imaginary_modes_counted_as_real_per_cm": ["100i"]}, {"from": "an adduct", "to": "an adduct", "point": "saddle 10", "what": "Between the two ends of its descents, Si2–O10 forms.", "unstable_mode_per_cm": "139i", "that_mode_mostly_changes": ["Si2–O10"], "free_energy_at_25_C_kJ_per_mol": {"ωB97M-V": 24.5, "PBE0-D3(BJ)": 27.9, "r²SCAN-D4": 20.4, "LC-ωPBE-D3(BJ)": 21.9, "ωB97M-V in C-PCM": 32.7}, "energy_without_thermal_terms_by_ωB97M-V_kJ_per_mol": -60.6, "centre": "Si2", "centre's_charge": 1.91, "centre's_neighbours": [{"atoms": "Si2–N6", "group": "NH₂(Si), which leaves", "length_ang": 1.914, "bond_order": 0.51, "charge": -0.93, "hydrogen_bonds_accepted": 0}, {"atoms": "Si2–F1", "group": "F", "length_ang": 1.624, "bond_order": 0.59, "charge": -0.59, "hydrogen_bonds_accepted": 0, "angle_from_the_leaving_atom": 92}, {"atoms": "Si2–F3", "group": "F", "length_ang": 1.636, "bond_order": 0.59, "charge": -0.59, "hydrogen_bonds_accepted": 0, "angle_from_the_leaving_atom": 88}, {"atoms": "Si2–N4", "group": "NH₂(Si)", "length_ang": 1.924, "bond_order": 0.49, "charge": -0.91, "hydrogen_bonds_accepted": 0, "angle_from_the_leaving_atom": 175}, {"atoms": "Si2–O10", "group": "O(P)", "length_ang": 2.523, "bond_order": 0.13, "charge": -1.05, "hydrogen_bonds_accepted": 1, "angle_from_the_leaving_atom": 92}, {"atoms": "Si2–O12", "group": "O(P)", "length_ang": 1.689, "bond_order": 0.62, "charge": -0.99, "hydrogen_bonds_accepted": 0, "angle_from_the_leaving_atom": 91}]}], "net_reaction": {"about": "That bond's reaction with the neutral reagent, between separate molecules in the continuum with no explicit water, each at 1 mol/L but for water, which is pure. Against eight measured equilibria, ωB97M-V's net reactions are 28 kJ/mol (109%) too favourable for the four in which HF replaces a borate's OH, and 6 (47%) off on average for the rest.", "smiles": "F[Si](F)(N[SiH3])N[SiH3] + O=P(O)(O)O >> N[SiH3] + O=P(O)(O)O[Si](F)(F)N[SiH3]", "free_energy_at_25_C_kJ_per_mol": {"ωB97M-V": -17.7, "PBE0-D3(BJ)": -15.4, "r²SCAN-D4": -19.9, "LC-ωPBE-D3(BJ)": -15.2, "CCSD(T)": -18.8, "ωB97M-V in C-PCM": -19.4}, "energy_without_thermal_terms_by_ωB97M-V_kJ_per_mol": -20.7}, "other_saddles_or_held_points": {"about": "These are the structures' own B3LYP-D4 energies, with no thermal terms, above the reactants' complex. None is on the paths above.", "list": [{"between": ["an adduct", "an adduct"], "is_a_saddle": true, "energy_kJ_per_mol": -58.3, "changing_bonds_ang": ["O–H 1.29", "O–H 1.14"]}, {"between": ["the products' complex", "an adduct"], "is_a_saddle": true, "energy_kJ_per_mol": -13.5, "changing_bonds_ang": ["Si–N 3.05"]}]}, "starts_in_the_search": 9257, "series": ["SiF–NHSiH₃, with F or NHSiH₃ on the centre, in which what changes is the number of NHSiH₃ groups on the centre", "Si(NHSiH₃)F₂–NHSiH₃ with each etchant"], "structures_ang": {"the separate cluster": ["F 1.047 -1.564 2.110", "Si 0.684 -1.222 0.575", "F 1.247 -2.531 -0.185", "N -0.971 -1.162 0.260", "Si -2.126 0.134 0.426", "N 1.510 0.198 0.194", "Si 1.306 1.330 -1.116", "H -1.381 -2.060 -0.014", "H -3.137 -0.185 1.464", "H -2.832 0.370 -0.856", "H -1.376 1.348 0.819", "H 2.313 0.393 0.799", "H 1.155 2.708 -0.588", "H 0.088 0.936 -1.858", "H 2.475 1.307 -2.031"], "the reactants' complex": ["F -3.953 0.422 -1.004", "Si -2.470 0.525 -0.376", "F -2.310 -0.982 0.214", "N -1.406 0.878 -1.626", "Si -1.451 0.523 -3.328", "N -2.359 1.571 0.940", "Si -1.872 3.243 1.044", "O 0.910 0.208 1.348", "P 1.718 0.546 0.037", "O 3.240 0.692 0.401", "O 1.640 -0.724 -0.890", "O 1.203 1.787 -0.585", "O 1.443 -2.260 2.103", "O 4.068 -1.483 1.576", "O -0.031 -2.624 -0.205", "H -0.519 1.304 -1.313", "H -0.206 -0.175 -3.732", "H -2.622 -0.345 -3.591", "H -1.568 1.762 -4.138", "H -2.630 1.155 1.835", "H -1.656 3.738 -0.332", "H -0.626 3.389 1.834", "H -2.934 4.040 1.707", "H 1.097 -0.695 1.752", "H 3.637 -0.140 0.832", "H 0.962 -1.436 -0.666", "H 3.203 -1.901 1.791", "H 0.908 -2.664 1.384", "H 1.117 -2.634 2.936", "H 4.510 -2.101 0.974", "H -0.925 -2.251 -0.100", "H -0.119 -3.367 -0.823"], "saddle 1": ["F -2.485 1.286 -2.263", "Si -1.494 0.497 -1.217", "F -1.192 -0.794 -2.163", "N -0.198 1.619 -1.191", "Si -0.256 3.252 -1.821", "N -2.556 0.208 0.072", "Si -2.428 -0.601 1.605", "O 1.951 -1.826 -0.893", "P 0.658 -2.008 -0.038", "O 1.064 -2.795 1.229", "O -0.287 -3.057 -0.755", "O -0.038 -0.700 0.210", "O 2.447 -1.518 2.914", "O 1.371 0.827 2.100", "O 1.947 0.144 -2.538", "H 0.443 1.508 -0.404", "H -1.369 4.051 -1.249", "H 1.032 3.889 -1.458", "H -0.404 3.224 -3.294", "H -3.477 0.619 -0.090", "H -2.159 -2.053 1.498", "H -3.775 -0.442 2.219", "H -1.446 0.013 2.528", "H 1.967 -1.036 -1.551", "H 1.647 -2.294 1.936", "H -0.803 -2.668 -1.485", "H 2.111 -0.595 2.754", "H 2.191 -1.737 3.824", "H 0.793 0.355 1.461", "H 0.759 1.232 2.734", "H 1.229 0.726 -2.197", "H 2.757 0.676 -2.478"], "intermediate 1": ["F -2.338 1.278 -2.081", "Si -1.328 0.396 -1.051", "F -1.223 -0.832 -2.157", "N -0.064 1.577 -1.166", "Si -0.267 3.178 -1.826", "N -2.498 0.240 0.189", "Si -2.480 -0.654 1.671", "O 1.974 -1.723 -0.835", "P 0.629 -1.968 -0.102", "O 0.934 -2.675 1.222", "O -0.229 -3.037 -0.878", "O -0.150 -0.671 0.064", "O 2.370 -1.488 2.864", "O 1.305 0.867 2.130", "O 1.978 0.099 -2.615", "H 0.665 1.515 -0.456", "H -1.393 3.933 -1.220", "H 0.992 3.912 -1.537", "H -0.465 3.135 -3.294", "H -3.370 0.733 -0.002", "H -2.279 -2.111 1.472", "H -3.816 -0.455 2.291", "H -1.454 -0.183 2.634", "H 2.011 -0.990 -1.567", "H 1.564 -2.191 1.936", "H -0.750 -2.648 -1.609", "H 2.044 -0.555 2.741", "H 2.141 -1.735 3.775", "H 0.693 0.436 1.503", "H 0.728 1.293 2.783", "H 1.282 0.707 -2.266", "H 2.797 0.619 -2.615"], "saddle 2": ["F 1.438 0.755 1.955", "Si 1.269 1.132 0.365", "F 1.974 2.653 0.661", "N 2.470 0.707 -0.787", "Si 2.646 -0.679 -1.799", "N -0.279 1.914 -0.069", "Si -1.409 1.161 -1.213", "O -0.802 -2.638 0.023", "P 0.025 -1.694 0.962", "O 1.349 -2.481 1.384", "O -0.718 -1.421 2.219", "O 0.448 -0.488 0.100", "O -0.710 -2.517 -2.556", "O -2.720 0.246 2.687", "O -1.616 2.421 2.034", "H 3.170 1.432 -0.942", "H 2.744 -1.956 -1.047", "H 1.543 -0.834 -2.783", "H 3.906 -0.501 -2.563", "H -0.100 2.887 -0.337", "H -2.271 2.266 -1.703", "H -2.252 0.168 -0.519", "H -0.714 0.551 -2.365", "H -0.715 -2.546 -0.986", "H 1.954 -2.688 0.648", "H -1.999 -0.423 2.517", "H -2.938 0.169 3.628", "H -1.556 -2.170 -2.884", "H -0.048 -1.866 -2.846", "H -2.077 1.547 2.363", "H -1.019 2.723 2.741", "H -0.991 2.170 1.115"], "intermediate 2": ["F -0.851 -1.450 -1.734", "Si 0.387 -1.098 -0.608", "F 1.467 -1.869 -1.566", "N -0.502 -1.823 0.654", "Si -2.105 -2.494 0.564", "N 1.898 -0.723 0.602", "Si 3.454 -0.159 -0.127", "O -1.870 1.387 -0.087", "P -0.533 1.830 -0.781", "O -0.944 2.282 -2.218", "O 0.212 2.889 -0.055", "O 0.340 0.541 -0.953", "O 1.041 1.546 2.229", "O -1.734 0.288 -3.664", "O -1.622 0.959 2.450", "H -0.099 -1.831 1.588", "H -2.180 -3.665 -0.343", "H -3.119 -1.505 0.127", "H -2.444 -2.942 1.939", "H 2.091 -1.566 1.159", "H 4.185 0.581 0.924", "H 4.203 -1.361 -0.540", "H 3.148 0.719 -1.269", "H 1.604 1.998 2.874", "H -1.268 1.534 -2.834", "H 1.582 -0.008 1.287", "H 0.889 2.185 1.494", "H -2.089 1.619 2.985", "H -1.435 -0.448 -3.090", "H -1.229 0.194 -4.487", "H -0.661 1.167 2.557", "H -1.814 1.222 0.921"], "saddle 3": ["F -1.851 -2.477 -0.499", "Si -0.450 -1.669 -0.476", "F 0.346 -2.439 -1.628", "N 0.039 -1.814 1.122", "Si -0.734 -2.654 2.447", "N 2.019 -0.337 -0.575", "Si 2.642 -0.326 -2.197", "O -2.358 1.121 0.493", "P -1.188 1.264 -0.520", "O -1.859 1.973 -1.732", "O 0.040 1.911 0.012", "O -0.858 -0.196 -1.060", "O 0.879 1.230 2.547", "O -0.484 2.182 -3.902", "O -1.758 0.804 2.935", "H 0.913 -1.352 1.367", "H -0.085 -2.178 3.689", "H -0.560 -4.125 2.339", "H -2.185 -2.364 2.477", "H 2.671 -0.686 0.131", "H 3.163 -1.678 -2.509", "H 1.537 0.023 -3.122", "H 3.742 0.654 -2.423", "H 0.680 1.533 1.630", "H -1.306 2.048 -2.588", "H 1.639 0.558 -0.251", "H 1.263 2.001 2.993", "H -0.776 0.966 2.946", "H -1.041 2.045 -4.686", "H 0.182 1.475 -3.942", "H -2.144 1.500 3.488", "H -2.115 1.005 1.497"], "the products' complex": ["F -1.905 2.127 -0.736", "Si -1.113 0.711 -0.567", "F 0.359 1.466 -0.905", "N -2.840 -0.103 -0.133", "Si -3.589 0.312 1.456", "N 3.165 0.749 -0.625", "Si 3.056 2.421 -1.357", "O 1.785 0.368 1.725", "P 0.586 -0.521 1.576", "O -0.644 0.311 0.992", "O 0.042 -0.977 3.013", "O 0.734 -1.782 0.766", "O 1.624 -1.314 -1.790", "O -1.759 -2.822 0.149", "O -1.004 -0.344 -1.826", "H -3.498 0.056 -0.905", "H -3.218 1.693 1.817", "H -3.099 -0.665 2.444", "H -5.056 0.200 1.292", "H 2.680 0.673 0.313", "H 4.460 2.834 -1.557", "H 2.353 2.304 -2.644", "H 2.384 3.294 -0.381", "H -2.089 -3.268 0.942", "H -2.641 -1.125 -0.135", "H -0.016 -0.257 3.665", "H 1.982 -2.074 -2.272", "H 2.700 0.012 -1.209", "H -0.846 -2.529 0.387", "H 1.361 -1.649 -0.897", "H -0.090 -0.550 -2.114", "H 4.136 0.446 -0.484"], "saddle 4": ["F -0.996 -0.895 1.434", "Si 0.449 0.025 1.169", "F 1.838 0.967 0.867", "N -0.600 1.413 0.742", "Si -2.176 1.619 1.523", "N 0.994 -0.398 2.745", "Si 0.231 -1.454 3.881", "O 2.616 -0.268 -1.783", "P 1.855 -1.492 -1.142", "O 2.843 -2.420 -0.551", "O 1.022 -2.181 -2.296", "O 0.761 -0.970 -0.174", "O -1.089 1.211 -1.753", "O 1.225 1.691 -2.950", "O -1.519 -1.346 -2.374", "H -0.067 2.287 0.740", "H -3.191 0.790 0.839", "H -2.137 1.297 2.966", "H -2.536 3.050 1.361", "H 1.895 -0.016 3.025", "H 1.130 -1.536 5.063", "H 0.038 -2.834 3.364", "H -1.090 -0.965 4.350", "H 2.068 0.445 -2.219", "H -0.868 1.279 -0.648", "H 0.070 -1.884 -2.368", "H -1.301 0.259 -1.983", "H -0.242 1.437 -2.241", "H 1.602 2.565 -2.754", "H 1.211 1.626 -3.920", "H -1.990 -1.488 -3.212", "H -2.044 -1.811 -1.701"], "intermediate 3": ["F 2.027 0.696 -1.187", "Si 1.535 -0.513 -0.203", "F 3.101 -0.647 0.424", "N 0.999 0.119 1.470", "Si 0.475 -1.174 2.651", "N 1.434 -2.180 -0.555", "Si 0.109 -3.045 -1.272", "O -2.574 0.124 -1.072", "P -1.185 0.816 -0.871", "O -1.027 1.576 -2.228", "O -0.134 -0.326 -0.784", "O -1.095 1.697 0.339", "O 0.639 3.527 -2.297", "O -3.352 -1.510 0.784", "O 0.859 3.624 0.400", "H 0.216 0.796 1.337", "H 0.085 -0.466 3.886", "H -0.661 -1.868 2.025", "H 1.641 -2.050 2.857", "H 2.267 -2.731 -0.352", "H 0.566 -4.454 -1.397", "H -1.114 -3.039 -0.433", "H -0.249 -2.557 -2.626", "H -2.866 -0.503 -0.329", "H 0.523 4.437 0.806", "H 1.770 0.657 1.888", "H -2.659 -2.181 0.904", "H 1.487 3.275 -2.694", "H -0.337 2.336 -2.262", "H -3.429 -1.074 1.649", "H 0.828 3.667 -1.332", "H 0.123 2.971 0.472"], "saddle 5": ["F 2.260 0.413 -1.922", "Si 1.083 0.717 -0.767", "F 2.265 0.792 0.392", "N -0.056 -0.370 -1.865", "Si -1.847 -0.270 -1.601", "N 0.683 2.319 -1.243", "Si 1.326 3.231 -2.558", "O -0.125 0.429 0.457", "P -0.451 0.972 1.882", "O -1.892 0.407 2.193", "O -0.428 2.443 2.026", "O 0.557 0.293 2.888", "O -2.059 -2.261 2.133", "O 0.679 -2.272 2.342", "O 1.596 -1.896 -0.251", "H 0.178 -0.177 -2.847", "H -2.209 -1.206 -0.526", "H -2.220 1.126 -1.320", "H -2.452 -0.708 -2.880", "H 1.058 -2.912 2.964", "H 2.783 3.499 -2.429", "H 0.614 4.534 -2.595", "H 1.127 2.545 -3.863", "H 2.554 -2.033 -0.281", "H 0.267 -1.336 -1.702", "H 1.336 -2.083 0.680", "H 0.681 -0.698 2.752", "H -0.001 2.804 -0.665", "H -1.990 -0.589 2.159", "H -0.290 -2.454 2.305", "H -2.598 -2.654 2.839", "H -2.427 -2.607 1.303"], "saddle 6": ["F 1.080 1.225 -0.256", "Si 0.335 -0.224 0.154", "F -0.449 -1.577 0.781", "N 1.466 -0.246 1.763", "Si 0.890 0.538 3.293", "N 1.510 -1.278 -0.790", "Si 2.780 -0.589 -1.783", "O -0.319 -2.298 -2.240", "P -1.415 -1.199 -2.085", "O -0.757 -0.078 -1.238", "O -1.680 -0.568 -3.527", "O -2.731 -1.669 -1.569", "O -1.155 3.310 0.517", "O -3.247 -0.350 0.816", "O -0.902 0.773 1.122", "H 2.371 0.168 1.505", "H -0.339 -0.145 3.733", "H 1.972 0.324 4.282", "H 0.716 1.978 3.040", "H 1.861 -2.059 -0.227", "H 3.748 0.230 -1.011", "H 3.522 -1.709 -2.416", "H 2.161 0.243 -2.839", "H -2.090 3.560 0.447", "H 1.686 -1.229 1.968", "H -0.880 -0.256 -3.985", "H -0.779 3.512 -0.355", "H 0.572 -1.963 -1.660", "H -3.956 0.295 0.668", "H -3.153 -0.836 -0.041", "H -1.833 0.371 1.068", "H -0.985 1.745 0.865"], "saddle 7": ["F -2.405 -0.012 -1.440", "Si -1.155 0.754 -0.639", "F -1.664 2.191 -1.226", "N 0.084 -0.233 -1.478", "Si 1.175 0.409 -2.746", "N 0.242 1.834 0.248", "Si -0.240 2.552 1.845", "O -2.709 -2.052 0.780", "P -1.875 -1.089 1.742", "O -0.531 -1.711 2.038", "O -2.747 -0.701 2.884", "O -1.597 0.231 0.861", "O 2.820 0.636 1.179", "O 1.369 -1.459 0.312", "O -1.201 -2.962 -1.261", "H 0.776 -0.836 -0.581", "H 2.037 -0.711 -3.175", "H 0.368 0.922 -3.874", "H 1.968 1.496 -2.136", "H 0.543 2.591 -0.378", "H -0.033 1.524 2.878", "H 0.662 3.703 2.067", "H -1.640 3.003 1.751", "H -2.176 -2.439 0.030", "H 3.041 0.707 2.121", "H -0.415 -1.051 -1.865", "H 2.010 -0.804 0.693", "H 3.640 0.852 0.707", "H 0.660 -1.607 1.028", "H 1.108 1.299 0.440", "H -0.448 -3.480 -0.934", "H -1.664 -3.556 -1.873"], "saddle 8": ["F 1.499 -0.790 -2.165", "Si 0.598 0.206 -1.237", "F 0.645 1.654 -1.967", "N -0.927 -0.369 -2.230", "Si -2.530 0.420 -1.847", "N 2.145 0.510 -0.168", "Si 2.610 2.234 0.184", "O -0.384 0.362 0.092", "P -0.529 -0.039 1.644", "O -1.335 -1.414 1.568", "O -1.387 0.973 2.323", "O 0.863 -0.262 2.181", "O 2.197 -2.583 1.662", "O -3.629 2.174 1.325", "O 0.268 -2.490 -0.244", "H -0.718 -0.287 -3.235", "H -3.091 -0.278 -0.682", "H -2.278 1.851 -1.617", "H -3.366 0.213 -3.048", "H -2.822 1.727 1.680", "H 3.629 2.175 1.252", "H 1.386 2.917 0.637", "H 3.161 2.804 -1.059", "H 0.191 -3.223 -0.872", "H -1.017 -1.384 -2.078", "H 1.040 -2.700 0.340", "H 1.952 0.068 0.759", "H 2.953 0.009 -0.561", "H -0.894 -2.032 0.923", "H -4.032 2.596 2.097", "H 2.068 -3.263 2.339", "H 1.734 -1.778 2.002"], "saddle 9": ["F 3.031 0.463 -0.052", "Si 1.661 -0.334 0.318", "F 2.473 -1.793 0.350", "N 0.758 1.414 0.176", "Si 0.596 2.026 -1.533", "N 1.226 -0.478 2.057", "Si 1.402 0.822 3.291", "O -0.639 -2.848 0.032", "P -0.374 -2.052 -1.218", "O 0.176 -2.739 -2.420", "O -1.742 -1.289 -1.564", "O 0.583 -0.813 -0.837", "O -1.967 -0.273 -3.995", "O -1.151 -1.325 2.089", "O -2.102 0.616 0.506", "H -0.209 1.318 0.536", "H 0.669 3.500 -1.445", "H -0.713 1.592 -2.045", "H 1.715 1.496 -2.331", "H 0.028 -0.874 2.106", "H 2.643 1.579 3.025", "H 0.222 1.701 3.168", "H 1.445 0.145 4.601", "H -1.584 -0.858 -4.668", "H 1.211 2.147 0.735", "H -1.788 -0.904 -2.490", "H -1.459 0.551 -4.067", "H 1.714 -1.312 2.411", "H -1.068 -2.017 1.356", "H -1.669 -0.591 1.660", "H -2.951 1.080 0.545", "H -2.136 0.050 -0.296"], "saddle 10": ["F 0.358 2.309 1.405", "Si 0.552 0.831 0.761", "F 2.165 0.566 0.696", "N 0.686 1.577 -1.007", "Si -0.635 2.655 -1.657", "N 0.557 0.010 2.490", "Si -0.871 0.260 3.596", "O -1.700 -2.218 0.668", "P -0.978 -1.246 -0.203", "O 0.520 -1.413 -0.392", "O -1.755 -1.129 -1.570", "O -1.000 0.240 0.452", "O -0.395 -0.014 -3.501", "O 0.093 -2.866 2.669", "O 1.769 -1.459 -2.787", "H 1.571 2.101 -1.040", "H -0.184 3.114 -2.985", "H -0.731 3.785 -0.714", "H -1.886 1.888 -1.722", "H 0.667 -1.024 2.411", "H -1.248 1.683 3.534", "H -1.953 -0.622 3.137", "H -0.404 -0.110 4.948", "H -0.751 -0.126 -4.395", "H 0.836 0.806 -1.671", "H -1.262 -0.683 -2.334", "H 0.442 -0.544 -3.461", "H 1.412 0.316 2.974", "H 0.753 -3.482 2.320", "H -0.583 -2.785 1.954", "H 1.371 -1.481 -1.878", "H 2.584 -0.942 -2.695"]}, "run_times": ["search by a learned potential (OrbMol-v2) plus a model of solvation (32 atoms): 706 s on 32 vCPUs (Intel Xeon).", "convergence of saddles, with the descents to their ends, by B3LYP-D4 in C-PCM water, in PySCF, 13 runs (32 atoms): 491 to 1,375 s each on 16 vCPUs (AMD EPYC, Intel Xeon).", "relaxation of the lowest candidates by B3LYP-D4 in C-PCM water, in PySCF, 6 runs (32 atoms): 62 to 903 s each on 16 vCPUs (AMD EPYC, Intel Xeon).", "vibrations by B3LYP-D4 in C-PCM water, in PySCF, 16 runs (32 atoms): 962 to 2,190 s each on 32 vCPUs (AMD EPYC, Intel Xeon).", "def2-TZVPD single points in PySCF, in four functionals in SMD water, and in ωB97M-V also in C-PCM and a vacuum, 17 runs (32 atoms): 770 to 1,671 s each on 8 vCPUs (AMD EPYC, Intel Xeon).", "search by a learned potential (OrbMol-v2) plus a model of solvation, 4 runs (15 to 17 atoms): 125 to 428 s each on 16 vCPUs (AMD EPYC, Intel Xeon).", "relaxation of the lowest candidates by B3LYP-D4 in C-PCM water, in PySCF, 5 runs (7 to 17 atoms): 19 to 276 s each on 4 vCPUs (AMD EPYC, Intel Xeon).", "vibrations by B3LYP-D4 in C-PCM water, in PySCF, 4 runs (15 to 17 atoms): 170 to 252 s each on 16 vCPUs (AMD EPYC).", "def2-TZVPD single points in PySCF, in four functionals in SMD water, and in ωB97M-V also in C-PCM and a vacuum, 6 runs (7 to 17 atoms): 45 to 486 s each on 4 vCPUs (AMD EPYC, Intel Xeon).", "search by a learned potential (OrbMol-v2) plus a model of solvation, 2 runs (7 to 8 atoms): 22 to 161 s each on 4 vCPUs (AMD EPYC).", "vibrations by B3LYP-D4 in C-PCM water, in PySCF, 2 runs (7 to 8 atoms): 32 to 79 s each on 4 vCPUs (AMD EPYC).", "relaxation of the lowest candidates by B3LYP-D4 in C-PCM water, in PySCF (16 atoms): 286 s on 8 vCPUs (AMD EPYC)."]}